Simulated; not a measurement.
{"formula": "Cd3Te2S", "space_group": "P3m1", "property": "infrared spectrum", "method": {"name": "r²SCAN+rVV10, from the harmonic vibrations at Γ and the Born charges, with the response to a field in r²SCAN", "program": "dft", "known_error": "In our tests of r²SCAN on 200 measured infrared and Raman lines of 41 crystals, half of the frequencies were within 1.6% and nine in ten within 7%, soft ones worst, but no intensity was compared with a measurement."}, "notes": ["By symmetry, the optical modes are 5A1 + 5E, seen in both Raman and infrared spectra.", "Only a few kinds of bond are examined in naming a mode's motion, so it may also stretch others.", "The lines are at their harmonic, transverse frequencies. Stability away from Γ wasn't calculated. Intensities are areas, averaged over directions and for a mole of the formula as it's written. A relative one has the largest as 100. Brackets give the direction of the field that is absorbed. Only the main shares of the kinetic energy are given.", "The remaining notes are on the crystal's structure and ground state.", "The ground state's two gaps alone don't show whether spin–orbit coupling has inverted the bands.", "Without spin–orbit coupling, a narrow gap in r²SCAN+rVV10 of a compound of Sb, Te, Hg or Tl can be too wide as well as too narrow.", "With spin–orbit coupling a gap in r²SCAN+rVV10 is usually too narrow, unless the bands are inverted, so it needn't be nearer the real one than the gap without."], "caution": "Some of these results are doubtful; see the notes after them.", "structure": {"cell": {"a": 4.448, "c": 10.931}, "sites": [["Cd", "1a", 0, 0, 0], ["Cd", "1b", "1/3", "2/3", 0.356], ["Cd", "1c", "2/3", "1/3", 0.6456], ["Te", "1a", 0, 0, 0.7436], ["Te", "1b", "1/3", "2/3", 0.0978], ["S", "1c", "2/3", "1/3", 0.4141]], "relaxed_in": "r²SCAN+rVV10", "starting_structure": "a calculated one from the Alexandria database"}, "values": {"infrared_active_lines": 10, "strongest_line_cm-1": 193, "its_intensity_km_per_mol": 421, "total_intensity_km_per_mol": 1180, "highest_polar_longitudinal_frequency_cm-1": 284, "lines": [{"frequency_cm-1": 24, "symmetry": "E (⊥ c)", "relative_intensity": 0, "raman_active": true, "kinetic_energy": "Cd 53%, Te 46%"}, {"frequency_cm-1": 32, "symmetry": "E (⊥ c)", "relative_intensity": 0, "raman_active": true, "kinetic_energy": "Cd 75%"}, {"frequency_cm-1": 94, "symmetry": "A1 (∥ c)", "relative_intensity": 1, "raman_active": true, "kinetic_energy": "Cd 58%, Te 41%"}, {"frequency_cm-1": 107, "symmetry": "A1 (∥ c)", "relative_intensity": 0, "raman_active": true, "kinetic_energy": "Cd 82%"}, {"frequency_cm-1": 149, "symmetry": "E (⊥ c)", "relative_intensity": 75, "raman_active": true, "kinetic_energy": "Cd 52%, Te 48%"}, {"frequency_cm-1": 150, "symmetry": "A1 (∥ c)", "relative_intensity": 39, "raman_active": true, "kinetic_energy": "Te 53%, Cd 46%"}, {"frequency_cm-1": 151, "symmetry": "E (⊥ c)", "relative_intensity": 8, "raman_active": true, "kinetic_energy": "Te 51%, Cd 49%"}, {"frequency_cm-1": 160, "symmetry": "A1 (∥ c)", "relative_intensity": 6, "raman_active": true, "kinetic_energy": "Te 53%, Cd 47%"}, {"frequency_cm-1": 193, "symmetry": "E (⊥ c)", "relative_intensity": 100, "raman_active": true, "kinetic_energy": "S 82%, Cd 17%", "motion": "stretches Cd–S"}, {"frequency_cm-1": 267, "symmetry": "A1 (∥ c)", "relative_intensity": 51, "raman_active": true, "kinetic_energy": "S 85%", "motion": "stretches Cd–S"}]}, "ground_state": {"method": "r²SCAN+rVV10", "program": "dft", "energy_above_hull_meV_per_atom": 45, "magnetic_order": "none"}, "notes_on_the_results": {"notes": ["The Born charges, as means over directions and each element's atoms, are 2.22 for Cd, −2.05 for Te and −2.57 for S.", "Spin–orbit coupling may invert the bands, and these values, which leave it out, could then be far off."]}, "run_times": {"this_property": ["r²SCAN+rVV10 finite-difference Γ-point phonons with their ground state (6 atoms, 243 k-points): 3.1 min on 4 vCPUs (Intel Xeon 6975P-C).", "r²SCAN DFPT permittivity and Born charges with their ground state (6 atoms, 243 k-points, further k-points of its own for the field's response): 2.4 min on 4 vCPUs (Intel Xeon 6975P-C).", "Together these used 22 vCPU-minutes."]}}